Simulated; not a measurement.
{"formula": "Sr2CaAg6", "space_group": "P6/mmm", "property": "Bader charges", "method": {"name": "r²SCAN, with Bader's analysis of the density", "program": "our DFT code", "known_error": "In our tests on over 100 crystals, our DFT code's and VASP's mean charges of an element differed by 0.01 e in the median, and by about 0.3 e at most, in perchlorates, where our DFT code's match a calculation with all the electrons."}, "notes": ["A Bader charge is not an oxidation state: in a salt it's usually smaller, and in an alloy it also counts how the atoms share the space.", "Our own script averages the atoms' charges, and gives any maximum of the density on a bond between two like atoms of a non-metal or metalloid to those atoms.", "Electrons between the atoms, as in an electride, count as an atom's unless the density has a maximum there."], "structure": {"cell": {"a": 8.251, "c": 3.886}, "sites": [["Sr", "2c", "1/3", "2/3", 0], ["Ca", "1a", 0, 0, 0], ["Ag", "6k", 0.331, 0, 0.5]], "relaxed_in": "r²SCAN", "starting_structure": "a calculated one from the Alexandria database"}, "values": {"mean_charges_e": {"Sr": 1.38, "Ca": 1.43, "Ag": -0.7}, "mean_basin_volumes_Å3": {"Sr": 20.0, "Ca": 15.7, "Ag": 28.9}}, "ground_state": {"method": "r²SCAN", "program": "our DFT code", "energy_above_hull_meV_per_atom": 30, "magnetic_order": "none"}, "run_times": {"this_property": ["Our DFT code, r²SCAN single point with Bader charges (9 atoms, 468 k-points): 20 s on 4 vCPUs (AMD EPYC)."]}}